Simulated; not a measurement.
{"material": "amorphous Si₈₁Al₁₉ oxynitride with 70% N", "family": "silicate glasses and oxynitrides", "design": {"base": "Si", "second": "Al", "second_percent": 19, "third": null, "third_percent": 0, "fourth": null, "fourth_percent": 0, "nitrogen": 70}, "nominal_atomic_percent": {"Al": 7.88, "N": 40.97, "O": 17.56, "Si": 33.59}, "method": "One cell of this glass, which learned potentials quenched from the melt and DFT then relaxed. One cell's values scatter about the glass's. Springs kept the hot anions from pairing. So fast a quench leaves more disorder than a real glass has, and the composition may really crystallise or unmix. VASP then calculated the cells in r²SCAN+rVV10 at one k-point, without spin. A cell counts as relaxed if no force is over 0.15 eV/Å. A learned potential proposes how the ions follow a strain or a field, and directions in which it slides are pinned. That can leave one cell's modulus a fifth too high. The moduli are Voigt's averages, an upper bound. Neighbours are counted within 1.32 times the cation's usual distance to its three nearest anions, and their means are over the cations. The mean bond length averages each kind of bond's median. The formation energy is from the elements' crystals and molecules, whose runs had their own cutoff and k-meshes, with no correction. The electrons' responses are plain r²SCAN's. The spectrum is of independent electrons on a finer mesh, with the empty bands raised by HSE06's shift. Tauc's line is fitted where α is 30,000 to 200,000 per cm, and no gap is given where it ends well below the cells' lowest transitions. The index is at 633 nm, from ε∞ in a finite field, with that spectrum's dispersion.", "check_against_measurements": {"summary": "Against measurements on dense films and bulk glasses of oxides and oxynitrides, this method's mean error, and its root-mean-square error in a change, were: density 1% low and 5% (45 cases); Young's modulus 18% low and 21% (29 cases); index 1% high and 3% (34 cases); dielectric constant κ 3% low and 37% (76 cases); Tauc gap 13% low and 23% (31 cases, and 1 with no value). Over amorphous materials of all sorts, they were 1% high and 2% for 50 bond lengths, and 1% high and 13% for 53 coordination numbers. No formation energy or thermal conductivity was compared.", "properties": {"density": {"bar": "met", "least_change_taken_as_resolved": "12%"}, "Young's modulus": {"bar": "missed, with an error in a change of 21% (23% among films), against a bar of 11% and 64% for predicting no change", "least_change_taken_as_resolved": "26%"}, "refractive index": {"bar": "missed, with an error in a change of 4.1% among films, against a bar of 3.5% and 19% for predicting no change", "least_change_taken_as_resolved": "7%"}, "dielectric constant κ": {"bar": "missed, with an error in a change of 37% (45% among films), against a bar of 15% and 90% for predicting no change", "least_change_taken_as_resolved": "45%"}, "Tauc gap": {"bar": "missed, with an error in a change of 23%, against a bar of 9% and 39% for predicting no change", "least_change_taken_as_resolved": "26%"}, "mean bond length": {"bar": "missed, with an error in a change of 2.7% among films, against a bar of 2% and 22% for predicting no change", "least_change_taken_as_resolved": "4%"}, "mean coordination number": {"bar": "missed, with an error in a change of 13% (15% among films), against a bar of 10% and 69% for predicting no change", "least_change_taken_as_resolved": "17%"}}}, "atoms_in_the_cell": {"Al": 8, "N": 40, "O": 18, "Si": 33}, "density_g_per_cm3": 2.936, "youngs_modulus_gpa": 200.597, "mean_coordination": 4.049, "mean_bond_length_angstrom": 1.74, "formation_energy_ev_per_atom": -1.648, "static_dielectric_constant": 7.844, "refractive_index": 1.89, "tauc_gap_ev": 4.758, "bulk_modulus_gpa": 142.823, "shear_modulus_gpa": 79.23, "electronic_dielectric_constant": 3.488, "hse06_gap_between_levels_at_gamma_ev": 4.049, "failures": [], "structure_from_the_learned_potential": {"cubic_cell_side_angstrom": 10.416, "positions_angstrom": {"Al": [[2.376, 8.281, 7.455], [8.696, 7.039, 5.345], [8.733, 4.541, 6.481], [1.103, 6.026, 6.231], [0.129, 5.834, 2.777], [1.479, 7.577, 0.987], [4.294, 9.009, 0.552], [4.174, 10.0, 5.715]], "N": [[7.194, 6.436, 0.616], [6.55, 0.569, 2.591], [9.298, 4.901, 1.641], [0.401, 4.108, 3.448], [4.038, 8.892, 7.099], [8.207, 8.513, 6.351], [8.693, 7.625, 9.033], [5.093, 1.07, 5.06], [3.753, 2.65, 6.85], [9.22, 2.639, 9.201], [9.728, 6.082, 6.701], [6.516, 9.568, 8.443], [4.317, 3.2, 9.666], [9.648, 7.193, 3.797], [6.902, 3.739, 0.365], [6.68, 5.288, 2.759], [8.218, 3.256, 3.791], [7.848, 0.802, 0.18], [5.024, 7.823, 1.947], [1.56, 4.226, 5.97], [6.464, 2.162, 8.512], [2.3, 6.321, 10.3], [1.819, 1.331, 2.217], [9.086, 9.979, 2.665], [6.253, 7.162, 7.685], [2.242, 9.319, 0.621], [7.935, 0.674, 5.095], [9.017, 2.816, 6.427], [0.992, 1.729, 7.213], [7.336, 5.434, 5.582], [1.248, 9.005, 3.086], [1.926, 3.886, 8.719], [4.544, 5.212, 1.201], [2.382, 10.286, 5.326], [1.849, 6.323, 2.351], [7.897, 4.877, 8.206], [5.189, 0.225, 0.147], [2.334, 3.711, 1.092], [3.971, 10.109, 2.493], [4.59, 2.466, 1.896]], "O": [[2.379, 1.367, 9.71], [2.946, 2.917, 4.107], [1.524, 9.399, 8.464], [1.561, 7.717, 5.751], [5.381, 4.508, 7.504], [9.003, 0.439, 7.603], [0.362, 1.884, 4.697], [9.624, 2.229, 1.549], [7.474, 8.868, 0.872], [3.594, 8.251, 4.353], [5.842, 9.2, 4.426], [1.956, 6.482, 7.738], [9.938, 7.768, 1.146], [4.418, 8.009, 9.569], [10.39, 5.559, 9.286], [5.488, 3.687, 4.738], [10.311, 9.99, 5.65], [0.068, 0.409, 10.155]], "Si": [[4.385, 2.584, 5.2], [7.599, 3.34, 9.209], [9.705, 1.925, 7.712], [5.149, 3.658, 0.695], [2.788, 5.41, 1.244], [6.508, 0.556, 9.494], [6.522, 5.589, 7.24], [1.305, 3.345, 4.55], [5.749, 6.348, 1.674], [2.218, 10.18, 2.178], [9.52, 3.496, 2.53], [7.819, 10.265, 1.662], [5.163, 8.422, 8.225], [9.944, 8.618, 2.857], [1.596, 5.539, 9.062], [9.207, 6.123, 8.394], [2.881, 2.549, 2.253], [6.448, 0.364, 4.271], [8.779, 10.056, 6.185], [4.981, 3.024, 8.118], [4.707, 8.75, 3.265], [2.078, 3.131, 7.21], [8.354, 7.654, 0.343], [2.654, 2.954, 9.976], [8.798, 2.129, 4.921], [9.367, 1.521, 0.113], [1.574, 10.343, 9.773], [7.548, 8.311, 7.912], [7.684, 4.992, 1.333], [1.033, 0.71, 5.801], [6.857, 4.42, 4.179], [2.038, 8.759, 4.565], [5.092, 0.839, 1.73]]}}, "structure_relaxed_by_dft": {"cubic_cell_side_angstrom": 10.403, "positions_angstrom": {"Al": [[2.366, 8.256, 7.445], [8.676, 7.024, 5.33], [8.713, 4.538, 6.471], [1.102, 6.02, 6.214], [0.134, 5.826, 2.771], [1.476, 7.574, 0.997], [4.281, 9.01, 0.562], [4.184, 9.969, 5.694]], "N": [[7.188, 6.433, 0.609], [6.543, 0.563, 2.593], [9.291, 4.895, 1.633], [0.402, 4.104, 3.442], [4.029, 8.869, 7.089], [8.193, 8.495, 6.335], [8.699, 7.627, 9.013], [5.087, 1.073, 5.063], [3.747, 2.648, 6.845], [9.216, 2.64, 9.188], [9.713, 6.077, 6.683], [6.508, 9.556, 8.438], [4.308, 3.196, 9.658], [9.635, 7.174, 3.787], [6.891, 3.735, 0.361], [6.676, 5.293, 2.753], [8.203, 3.259, 3.786], [7.841, 0.805, 0.181], [5.028, 7.821, 1.944], [1.551, 4.222, 5.969], [6.455, 2.155, 8.5], [2.296, 6.319, 10.293], [1.813, 1.332, 2.242], [9.081, 9.967, 2.672], [6.249, 7.154, 7.685], [2.24, 9.312, 0.615], [7.935, 0.671, 5.079], [8.995, 2.817, 6.421], [0.995, 1.72, 7.202], [7.316, 5.434, 5.577], [1.249, 8.98, 3.07], [1.92, 3.881, 8.715], [4.538, 5.208, 1.204], [2.39, 10.273, 5.304], [1.855, 6.32, 2.361], [7.889, 4.872, 8.196], [5.182, 0.235, 0.15], [2.328, 3.704, 1.099], [3.965, 10.091, 2.481], [4.582, 2.467, 1.907]], "O": [[2.377, 1.359, 9.689], [2.939, 2.911, 4.113], [1.51, 9.379, 8.442], [1.558, 7.708, 5.745], [5.37, 4.504, 7.497], [8.995, 0.433, 7.586], [0.351, 1.878, 4.692], [9.618, 2.215, 1.553], [7.474, 8.864, 0.871], [3.587, 8.228, 4.342], [5.819, 9.197, 4.44], [1.951, 6.469, 7.726], [9.934, 7.755, 1.141], [4.419, 8.005, 9.572], [10.376, 5.543, 9.271], [5.473, 3.693, 4.723], [10.306, 9.966, 5.632], [0.067, 0.403, 10.139]], "Si": [[4.383, 2.586, 5.202], [7.589, 3.331, 9.198], [9.694, 1.92, 7.699], [5.141, 3.652, 0.697], [2.787, 5.402, 1.248], [6.501, 0.559, 9.484], [6.511, 5.582, 7.234], [1.294, 3.344, 4.551], [5.743, 6.345, 1.662], [2.208, 10.171, 2.174], [9.509, 3.491, 2.523], [7.817, 10.258, 1.665], [5.153, 8.412, 8.219], [9.929, 8.599, 2.853], [1.598, 5.533, 9.057], [9.203, 6.119, 8.375], [2.879, 2.547, 2.264], [6.442, 0.374, 4.274], [8.773, 10.034, 6.167], [4.971, 3.017, 8.11], [4.701, 8.738, 3.262], [2.074, 3.127, 7.206], [8.346, 7.649, 0.33], [2.645, 2.947, 9.968], [8.796, 2.13, 4.91], [9.359, 1.522, 0.107], [1.569, 10.324, 9.751], [7.542, 8.31, 7.898], [7.678, 4.987, 1.323], [1.04, 0.696, 5.795], [6.847, 4.42, 4.171], [2.031, 8.746, 4.556], [5.088, 0.842, 1.733]]}}, "run_times": ["melt and quench on the learned potential PET-MAD-S 1.6 (with VASP's single points, to correct its pressure), 6 runs (99 to 101 atoms): 2,594 to 6,367 s each on 4 vCPUs (AMD EPYC, Intel Xeon).", "r²SCAN+rVV10 relaxation in VASP, 6 runs (99 to 101 atoms): 136 to 320 s each on 16 vCPUs (AMD EPYC, Intel Xeon).", "r²SCAN response to a field in VASP, 4 runs (99 to 101 atoms): 348 to 552 s each on 16 vCPUs (Intel Xeon).", "r²SCAN+rVV10 force constants in VASP, 4 runs (99 to 101 atoms): 296 to 476 s each on 16 vCPUs (AMD EPYC, Intel Xeon).", "r²SCAN+rVV10 elastic constants in VASP, 6 runs (99 to 101 atoms): 461 to 854 s each on 16 vCPUs (AMD EPYC, Intel Xeon).", "HSE06 levels in VASP, 4 runs (99 to 101 atoms): 78 to 122 s each on 16 vCPUs (Intel Xeon).", "r²SCAN optical spectrum in VASP, 4 runs (99 to 101 atoms): 352 to 514 s each on 16 vCPUs (Intel Xeon)."]}